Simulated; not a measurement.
{"formula": "SrCuScTe3", "space_group": "Cmcm", "property": "relaxed structure and formation energy", "method": {"name": "r²SCAN+rVV10", "program": "dft", "known_error": "On compounds with a large volume per atom in our tests, it missed measured formation enthalpies by 0.06 eV per atom and volumes by 1.7% on average. Its competing phases and elements may have used one too. Put on one zero, their energies agreed within 0.13 meV per atom in nine of ten, but about one magnetic run in fifty ended in another state."}, "notes": ["A learned potential took the relaxation's first steps, and DFT finished it. No distortion of lower symmetry was looked for, except any that an order of spins or orbitals brings, so the crystal may be unstable against one.", "The values with spin–orbit coupling rest on a further run, with no atom moved. All the others leave it out.", "The hull is built from a list of measured and predicted phases of these elements, in the same method. Most of those were relaxed by a learned potential and then loosely by DFT, which in a few left the potential's cell as it was.", "In our tests the cohesive energies of 22 transition metals missed by 0.4 eV per atom on average, and a compound carries its elements' errors in proportion.", "A label such as Te1 counts that element's sites, in the structure's order.", "Our list of phases has no other structure of this formula, so none was compared.", "r²SCAN+rVV10 puts Cu's and Ag's filled d levels too high, so such a compound's gap is typically 0.6 to 1.1 eV too narrow, and can close.", "With spin–orbit coupling a gap in r²SCAN+rVV10 is usually too narrow, so it needn't be nearer the real one than the gap without."], "caution": "Some of these results are doubtful; see the notes after them.", "values": {"formation_energy_eV_per_atom": -1.308, "energy_above_hull_meV_per_atom": 0, "cohesive_energy_eV_per_atom": 4.27, "band_gap_eV": 0.47, "gap_is_direct": false, "least_direct_gap_eV": 0.73, "density_g_per_cm3": 5.83, "volume_Å3_per_atom": 27.49, "magnetic_order": "none", "formation_energy_with_spin_orbit_eV_per_atom": -1.299, "band_gap_with_spin_orbit_eV": 0.27, "least_direct_gap_with_spin_orbit_eV": 0.53, "dimensions_of_bonding": 3, "is_polar": false, "nearest_neighbours_Å": {"Cu–Te": 2.6, "Sc–Te": 2.94, "Sr–Te": 3.33}, "neighbours": {"Sr": "8 Te (2 at 3.33, 4 at 3.36 and 2 at 3.75 Å) and 2 Cu at 3.70 Å", "Cu": "4 Te (2 at 2.60 and 2 at 2.61 Å) [CuTe₄ tetrahedron]", "Sc": "6 Te (2 at 2.94 and 4 at 2.95 Å) [ScTe₆ octahedron]", "Te1": "2 Cu at 2.61 Å (108° apart), 2 Sc at 2.94 Å and 2 Sr at 3.33 Å", "Te2": "1 Cu at 2.60 Å, 2 Sc at 2.95 Å and 3 Sr (2 at 3.36 and 1 at 3.75 Å)"}, "shortest_distances_of_other_pairs_Å": {"Cu–Sc": 3.48}, "lowest_mixture_of_other_formulas": [{"formula": "SrSc2Te4", "space_group": "Pnma", "share_of_atoms": 0.583, "formation_energy_eV_per_atom": -1.62, "structure_is_from": "the Materials Project"}, {"formula": "Cu7Te4", "space_group": "P-3m1", "share_of_atoms": 0.229, "formation_energy_eV_per_atom": -0.071, "structure_is_from": "OQMD"}, {"formula": "SrTe", "space_group": "Fm-3m", "share_of_atoms": 0.167, "formation_energy_eV_per_atom": -2.04, "structure_is_from": "the Materials Project"}, {"formula": "Cu", "share_of_atoms": 0.021}], "energy_above_that_mixture_meV_per_atom": -7}, "structure": {"cell": {"a": 4.238, "b": 14.263, "c": 10.916}, "sites": [["Sr", "4c", 0, 0.244, 0.25], ["Cu", "4c", 0, 0.5314, 0.25], ["Sc", "4a", 0, 0, 0], ["Te", "4c", 0, 0.924, 0.25], ["Te", "8f", 0, 0.363, 0.5559]], "relaxed_in": "r²SCAN+rVV10", "before_relaxation": {"source": "a calculated one, made by putting other elements into a structure from the Materials Project or the Crystallography Open Database and relaxing it with the learned potential PET-OMat", "space_group": "Cmcm", "cell": {"a": 4.271, "b": 14.395, "c": 10.978}, "sites": [["Sr", "4c", 0, 0.2418, 0.25], ["Cu", "4c", 0, 0.5314, 0.25], ["Sc", "4a", 0, 0, 0], ["Te", "4c", 0, 0.9234, 0.25], ["Te", "8f", 0, 0.3633, 0.5553]]}}, "notes_on_the_results": {"notes": ["With a gap as narrow as this crystal's, r²SCAN+rVV10 can put the wrong valley lowest, as it does in Ge.", "Through its 8 Te, Sr shares faces with 2 Sr, edges with 4 Sr, 3 Cu and 6 Sc, and corners with 4 Cu and 4 Sc. Through its 4 Te, Cu shares edges with 3 Sr and 4 Sc, and corners with 4 Sr and 2 Cu (Cu–Te–Cu 108°). Through its 6 Te, Sc shares edges with 6 Sr, 4 Cu and 2 Sc, and corners with 4 Sr and 2 Sc (Sc–Te–Sc 137°).", "The formation energy is relative to fcc Sr (ferromagnetic in r²SCAN+rVV10, unlike the real metal; the moments lower that metal by about 8 meV per Sr atom), fcc Cu, hcp Sc (ferromagnetic in r²SCAN+rVV10, unlike the real metal; the moments lower that metal by about 40 meV per Sc atom) and trigonal Te.", "The relaxed crystal is itself among the listed phases, one from our own calculations.", "No moments survive from a start with parallel spins.", "The band gap is indirect, from Γ to the zone-boundary point k = (0, 1, 0). The least direct gap lies at Γ. Here k is in the reciprocal axes of the conventional cell."]}, "run_times": {"relaxation_and_ground_state": ["The learned potential PET-MAD, first guess at the structure, which DFT may not use (12 atoms): 10 s on 4 vCPUs (AMD EPYC).", "r²SCAN+rVV10 single point, 3 runs (12 atoms): from 18 s (108 k-points) to 44 s (48 k-points) on 4 vCPUs, summing to 90 s.", "r²SCAN+rVV10 single point (12 atoms, 192 k-points): 17 s on 16 vCPUs (Intel Xeon).", "r²SCAN+rVV10 relaxation (12 atoms, 81 k-points, 5 steps): 12 s on 16 vCPUs (AMD EPYC).", "r²SCAN+rVV10 single point with band energies, 2 runs (12 atoms, 80 k-points): 11 s (bands at 8 k-points) and 48 s (bands at 99 k-points) on 4 vCPUs.", "r²SCAN+rVV10+SOC single point with band energies (12 atoms, 48 k-points, bands at 11 k-points): 4 s on one H100 GPU.", "r²SCAN+rVV10+SOC single point with band energies (12 atoms, 48 k-points, with a search for the band edges over many further k-points): 28 s on 16 vCPUs (Intel Xeon).", "Together these used 26 vCPU-minutes and 4 s of an H100."]}}